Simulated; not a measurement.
{"formula": "TbCrB4", "space_group": "Pbam", "property": "magnetic ground state among collinear orders", "method": {"name": "r²SCAN", "program": "our DFT code", "known_error": "On metals of V to Ni other than oxides and halides in our tests, it told rightly whether a magnet has a net moment or is an antiferromagnet in 82 of 96, made strong magnets' net moments 14% too large on average, and gave moments to 13 of 22 that have no magnetic order. Its competing phases and elements may have used one too. Put on one zero, their energies agreed within 0.13 meV per atom in nine of ten, but about one magnetic run in fifty ended in another state."}, "notes": ["The moments are spins alone, and a site's is that within a sphere whose radius is about 0.4 of its atom's shortest bond.", "A label such as B4 counts that element's sites, in the structure's order.", "Tb is calculated as trivalent, with its 4f electrons held in the core, so their moment and levels are left out. Its PAW file is pslibrary's, regenerated with an added f projector that was set by agreement with VASP.", "r²SCAN can give a metal moments that are too large, or that the real one lacks, and can choose the wrong order."], "caution": "Some of these results are doubtful; see the notes after them.", "structure": {"cell": {"a": 5.951, "b": 11.508, "c": 3.468}, "sites": [["Tb", "4g", 0.1237, 0.1513, 0], ["Cr", "4g", 0.126, 0.4173, 0], ["B", "4h", 0.0252, 0.6907, 0.5], ["B", "4h", 0.1129, 0.5463, 0.5], ["B", "4h", 0.138, 0.9677, 0.5], ["B", "4h", 0.2184, 0.8156, 0.5]], "relaxed_in": "r²SCAN", "starting_structure": "a calculated one from the Materials Project"}, "values": {"magnetic_order_without_4f_moments": "antiferromagnetic", "kind_of_order_is_decided_in_this_method": true, "net_moment_without_4f_moments_μB_per_formula_unit": 0.0, "site_moments_without_4f_moments_μB": {"Cr": [1.67, -1.67], "B4": [0.03, -0.03]}, "list_of_orders": [{"order": "the ground state's order (spins opposed in all of the Cr–Cr pairs at 2.38 Å, none at 3.44 Å, all at 4.84 Å and all at 4.89 Å)", "energy_meV_per_magnetic_atom": -217}, {"order": "spins opposed in all of the Cr–Cr pairs at 2.38 Å, none at 3.44 Å, all at 4.84 Å and none at 4.89 Å", "energy_meV_per_magnetic_atom": -163}, {"order": "spins opposed in all of the Cr–Cr pairs at 2.38 Å, none at 3.44 Å, none at 4.84 Å and half at 4.89 Å", "energy_meV_per_magnetic_atom": -158}, {"order": "spins opposed in half of the Cr–Cr pairs at 2.38 Å, none at 3.44 Å, half at 4.84 Å and half at 4.89 Å (0.4 to 1.5 μB on Cr)", "energy_meV_per_magnetic_atom": -100}, {"order": "parallel spins (0.8 μB on Cr)", "energy_meV_per_magnetic_atom": 0}]}, "ground_state": {"method": "r²SCAN", "program": "our DFT code", "energy_above_hull_meV_per_atom": 0}, "notes_on_the_results": {"notes": ["By their coarse meshes of k-points, the list's energies can be several meV off.", "Spins are opposed in all of the Cr–Cr pairs at 2.42 Å and in none at 3.47 Å. The spins form alternating (010) layers, 1.9 to 3.9 Å apart.", "This is the lowest state found from 20 collinear starts. The list's distances and energies, per Cr, are from rougher runs with fewer k-points, on the structure relaxed from parallel spins. With the two compared states relaxed and with the full k-points, this state lies 226 meV per Cr below parallel spins. The list leaves out further states, from −60 up."]}}